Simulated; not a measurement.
{"formula": "LaAlO3", "space_group": "Imma", "property": "phonon spectrum", "method": {"name": "harmonic phonons by finite displacements in r²SCAN", "program": "The DFT code for the forces and phonopy 4.13 for the dynamical matrices, with our own scripts for the force constants, their interpolation and the sums", "known_error": "In our tests of r²SCAN on insulators without moments, the highest optical frequency at Γ, without any longitudinal shift, was typically 1.3% from the measured one (91 crystals) and the entropy at 298 K 1.2% (62), with nine in ten within about 6 and 4%, but one soft polar mode was 30% too low. Those tests had phonopy's usual interpolation, and not this one, which hasn't been tested against measurement. It's least sure for the softest sound waves, which it can make too stiff or too soft, and so for the displacements, above all in layers, chains or molecules."}, "notes": ["The force constants are from frozen waves at 5 distinct wavevectors, on a superlattice that is at least 10 Å across. One further wave was calculated apart, and the interpolation doesn't use it.", "The LO–TO splitting is from Born charges and ε∞ found by perturbation theory with r²SCAN.", "The sums over the modes are given whether or not the crystal survives to each temperature, and leave out anharmonicity and thermal expansion.", "An instability between the calculated wavevectors could be missed, as could a weak one to a uniform strain.", "The Debye temperature is that of a Debye spectrum with the same mean frequency, and can lie far from the usual one, which rests on the sound waves.", "Wavevectors q are in the reciprocal axes of the conventional cell. After ≡ comes the shortest equivalent one.", "The remaining notes are on the crystal's structure and ground state.", "The gap in r²SCAN is typically 20 to 30% too narrow, by our tests."], "caution": "Some of these results are doubtful; see the notes after them.", "structure": {"cell": {"a": 5.36, "b": 7.572, "c": 5.374}, "sites": [["La", "4e", 0, 0.25, 0.4993], ["Al", "4a", 0, 0, 0], ["O", "4e", 0, 0.25, 0.9641], ["O", "8g", 0.25, 0.0183, 0.25]], "relaxed_in": "r²SCAN", "starting_structure": "a calculated one from the Materials Project"}, "values": {"has_imaginary_modes": null, "highest_frequency_cm-1": 768, "optical_frequencies_at_gamma_cm-1": [16, 45, 141, 143, 144, 161, 168, 173, 182, 302, 314, 341, 423, 424, 426, 464, 465, 470, 477, 483, 491, 492, 494, 641, 645, 652, 768], "frequencies_at_zone_boundary_cm-1": {"q = (0, 0, 1) ≡ (0, 1, 0)": [80, 95, 108, 131, 139, 141, 201, 240, 242, 308, 341, 342, 350, 361, 367, 371, 376, 376, 414, 414, 472, 534, 537, 544, 619, 631, 635, 639, 660, 727], "q = (1/2, 0, 1/2)": [95, 95, 103, 129, 131, 132, 220, 240, 241, 320, 320, 348, 352, 352, 361, 367, 380, 382, 414, 417, 472, 532, 533, 542, 621, 634, 635, 641, 662, 724], "q = (0, 1/2, 1/2)": [106, 108, 120, 120, 135, 135, 198, 206, 222, 229, 229, 230, 366, 367, 393, 402, 402, 414, 465, 465, 470, 470, 564, 568, 570, 573, 582, 583, 751, 751], "q = (1/2, 1/2, 0)": [111, 111, 120, 120, 140, 140, 204, 204, 216, 216, 262, 262, 365, 365, 397, 397, 404, 404, 467, 467, 472, 472, 569, 569, 573, 573, 574, 574, 749, 749]}, "dispersion_cm-1": {"(ζ, 0, 0)": {"ζ = 0": [0, 0, 0, 16, 45, 141, 143, 144, 161, 173, 182, 272, 302, 314, 341, 424, 426, 464, 465, 470, 477, 483, 491, 492, 494, 586, 645, 652, 724, 768], "ζ = 1/2*": [95, 101, 115, 130, 147, 153, 211, 218, 227, 238, 240, 306, 317, 345, 371, 405, 418, 436, 440, 456, 477, 483, 520, 564, 569, 582, 591, 635, 725, 749], "ζ = 1": [80, 95, 108, 131, 139, 141, 201, 240, 242, 308, 341, 342, 350, 361, 367, 371, 376, 376, 414, 414, 472, 534, 537, 544, 619, 631, 635, 639, 660, 727]}, "(0, ζ, 0)": {"ζ = 0": [0, 0, 0, 16, 45, 141, 143, 144, 161, 168, 182, 272, 302, 314, 341, 423, 426, 464, 465, 470, 477, 483, 491, 492, 494, 590, 641, 652, 726, 768], "ζ = 1/2*": [63, 90, 112, 122, 137, 138, 152, 195, 202, 203, 241, 312, 323, 340, 353, 421, 422, 425, 428, 435, 469, 511, 521, 523, 539, 602, 637, 646, 704, 759], "ζ = 1": [80, 95, 108, 131, 139, 141, 201, 240, 242, 308, 341, 342, 350, 361, 367, 371, 376, 376, 414, 414, 472, 534, 537, 544, 619, 631, 635, 639, 660, 727]}, "(0, 0, ζ)": {"ζ = 0": [0, 0, 0, 16, 45, 141, 143, 144, 161, 168, 173, 277, 302, 314, 341, 423, 424, 464, 465, 470, 477, 483, 491, 492, 494, 602, 641, 645, 730, 768], "ζ = 1/2*": [96, 97, 112, 124, 147, 147, 192, 210, 216, 240, 255, 282, 319, 345, 367, 413, 416, 442, 442, 447, 475, 482, 522, 559, 575, 575, 602, 635, 728, 750], "ζ = 1": [80, 95, 108, 131, 139, 141, 201, 240, 242, 308, 341, 342, 350, 361, 367, 371, 376, 376, 414, 414, 472, 534, 537, 544, 619, 631, 635, 639, 660, 727]}}, "density_of_states": {"bin_width_cm-1": 40, "percent_of_modes": [0, 1, 9, 10, 3, 7, 5, 6, 5, 6, 10, 7, 6, 4, 7, 7, 1, 1, 5, 1]}, "mean_frequency_cm-1": 374, "mean_frequency_by_element_cm-1": {"La": 137, "Al": 430, "O": 435}, "debye_temperature_of_the_mean_frequency_K": 718, "widest_gap_cm-1": 8, "branch_groups": [{"branches": 28, "range_cm-1": [0, 652], "kinetic_energy_percent": {"O": 58, "La": 21, "Al": 21}}, {"branches": 2, "range_cm-1": [660, 768], "kinetic_energy_percent": {"O": 89}}], "zero_point_energy_meV_per_atom": 69.6, "vibrational_free_energy_meV_per_atom": {"50 K": 69, "100 K": 68, "200 K": 60, "298 K": 45, "600 K": -36, "1000 K": -199}, "vibrational_entropy_J_per_K_mol_atoms": {"50 K": 1.0, "100 K": 4.1, "200 K": 11.3, "298 K": 18.0, "600 K": 32.8, "1000 K": 44.9}, "isochoric_heat_capacity_J_per_K_mol_atoms": {"50 K": 2.5, "100 K": 7.0, "200 K": 14.4, "298 K": 18.7, "600 K": 23.0, "1000 K": 24.2}, "isochoric_specific_heat_at_298_K_J_per_g_K": 0.437, "mean_on_site_force_constant_N_per_m": {"La": 195, "Al": 318, "O": 206}, "rms_displacement_along_one_axis_at_298_K_Å": null, "rms_displacement_along_one_axis_at_0_K_Å": null, "rms_displacement_by_axis_at_298_K_Å": null}, "measured": ["Measured on La2Al2O6 (R-3c): heat capacity 185.29 J/(mol K) (298 K)."], "ground_state": {"method": "r²SCAN", "program": "dft", "energy_above_hull_meV_per_atom": 0, "magnetic_order": "none"}, "notes_on_the_results": {"notes": ["For the interpolation, each force constant, apart from the dipoles' part, which is summed by Ewald's method, is shared among its pair's periodic images, with weights that fall as the seventh power of their distance, and the shares are then adjusted to meet Born and Huang's conditions of rotational invariance and zero stress. That leaves the modes at the superlattice's own wavevectors as they were calculated.", "Calculated apart, the lowest mode is 33 cm⁻¹ at q = (0, 1/4, 0), where the interpolation gives 32.", "No mode is imaginary at the wavevectors that were calculated. Between them the interpolation dips to 10i cm⁻¹ in a few modes, which is probably its own error.", "The mode of 16 cm⁻¹ at Γ is within the calculation's noise of zero, and so might be imaginary.", "The optical frequencies at Γ are without the shift of the longitudinal modes, which takes none above the highest.", "The zone's boundary is listed only where a wave doubles the cell. The softest mode there has 70% of its kinetic energy on La and 30% on O, and moves the atoms mostly along a. O moves furthest.", "The displacements are unsettled and may be far off, and the sums at 50 to 200 K are less sure than the rest, since they rest on the longest waves, which the interpolation makes too soft.", "The dispersion's lines are in the reciprocal axes of the conventional cell, and run from Γ up to the wave that doubles the primitive cell. A point with * is interpolated, which is least sure for the lowest branches, and can make a real mode imaginary, or an imaginary one real. At ζ = 0 the longitudinal modes have their shift for that direction. Here the interpolation may well make the lowest modes too soft."]}, "run_times": {"this_property": ["r²SCAN single point, 47 runs: from 8 s (10 atoms, 144 k-points) to 55 s (20 atoms, 64 k-points) on 4 vCPUs (AMD EPYC), summing to 26 min.", "r²SCAN single point, 5 runs (80 atoms, 18 k-points): 40 to 66 s each on 16 vCPUs (AMD EPYC), summing to 4.2 min.", "r²SCAN DFPT permittivity and Born charges with their ground state (10 atoms, 72 k-points, further k-points of its own for the field's response): 24 s on 4 vCPUs (AMD EPYC).", "phonopy, phonon spectrum and thermal properties from given force constants (10 atoms): 3 s on 4 vCPUs (Intel Xeon).", "phonopy, phonon spectrum and thermal properties from given force constants (10 atoms): 25 s on 1 vCPU (Intel Xeon).", "phonopy, phonon density of states from given force constants (10 atoms): 11 s on 1 vCPU (Intel Xeon).", "phonopy, phonon dispersion from given force constants (10 atoms): 1 s on 1 vCPU (Intel Xeon).", "Together these used 2.9 vCPU-hours."]}}